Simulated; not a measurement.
{"formula": "Ba3Pd4Al2", "space_group": "C2/m", "property": "orbital make-up of the electronic states", "method": {"name": "r²SCAN, with Löwdin's projections of the states", "program": "our DFT code", "known_error": "In our tests on 61 crystals, our DFT code and VASP agreed within 0.05 eV on a centre and 1 point on a share nine times in ten, but another choice of orbitals often changes a share by 10 to 60% of itself, and typically moves a centre by 0.1 eV, or by 0.3 for an early metal's d and 0.7 for a metal's p."}, "notes": ["Our DFT code projects the states on free atoms' orbitals, made orthogonal by Löwdin's method, and our own script averages over energy, so counts and shares are approximate.", "A shell's centre is the mean energy of the middle 80% of its filled states, over all its element's atoms, and its marks are the means around their 10% and 90% points. Its count includes its share of the bonds, so a formally empty shell has one too.", "Energies are from the Fermi level, and states are counted down to −12 eV, or −17 for Ba 5p and Al 3p. A shell may have gaps between its marks, so its centre is a mean and needn't be a level. Weight in a distant band can pull a mark far out, and the centre too.", "Densities of states are of both spins, and are converged to about 5%, except beside narrow peaks and in dips. Those at the Fermi level are averaged over about 0.1 eV, so beside a steep edge they take in its tail.", "The rest of the states lies in shells that aren't named, such as most elements' outer s, or in no orbital, as between the atoms. Most metals' empty p shells aren't projected on, so their neighbours' counts and shares take in part of that weight.", "The empty d shell of Ba is projected on for the shares, and not for the counts.", "The d shell of Ba is wide enough to take in part of the neighbours' states, so its weight at the Fermi level can be too high.", "These states are calculated without spin–orbit coupling, which would split Ba 5p."], "values": {"filled_shells": {"Ba 5p": {"electrons_per_atom": 6.0, "centre_eV": -14.0, "lower_mark_eV": -14.3, "upper_mark_eV": -13.7}, "Pd 4d": {"electrons_per_atom": 9.5, "centre_eV": -3.1, "lower_mark_eV": -4.4, "upper_mark_eV": -2.1}, "Al 3p": {"electrons_per_atom": 2.4, "centre_eV": -2.46, "lower_mark_eV": -5.3, "upper_mark_eV": -0.4}}, "states_at_the_fermi_level_per_eV_per_atom": 0.52, "mean_states_per_eV_per_atom_in_ranges_from_the_fermi_level": {"−1.5 to 0 eV": 0.42, "−0.3 to 0 eV": 0.42, "0 to 0.3 eV": 0.58, "0 to 1.5 eV": 0.66}, "shares_at_the_fermi_level_percent": {"Ba 5d": 38, "Al 3p": 27, "Pd 4d": 14, "the rest": 20}, "states_at_the_fermi_level_per_eV_per_atom_of_its_element": {"Ba 5d": 0.59, "Pd 4d": 0.16, "Al 3p": 0.64}}, "structure": {"cell": {"a": 11.89, "b": 4.363, "c": 9.159, "beta": 101.32}, "sites": [["Ba", "2a", 0, 0, 0], ["Ba", "4i", 0.3819, 0, 0.6115], ["Pd", "4i", 0.0984, 0, 0.6597], ["Pd", "4i", 0.269, 0, 0.9133], ["Al", "4i", 0.317, 0, 0.2]], "relaxed_in": "r²SCAN", "starting_structure": "a calculated one from the Alexandria database"}, "ground_state": {"method": "r²SCAN", "program": "our DFT code", "energy_above_hull_meV_per_atom": 26, "magnetic_order": "none"}, "notes_on_the_results": {"notes": ["Within 1.5 eV of the Fermi level the density of states, per eV and atom and averaged over about 0.1 eV, is highest (0.87) at +1.00 eV. Within 1.5 eV of the Fermi level it is lowest (0.33) at −1.40 eV."]}, "run_times": {"this_property": ["Our DFT code, r²SCAN single point with density of states, 2 runs (9 atoms, 324 k-points, 2,048-point k-mesh for the density of states): 51 to 56 s each on 16 vCPUs (AMD EPYC).", "Of these, the runs added for the analysis of the shells (methods run: r²SCAN) used 14 vCPU-minutes.", "Of these, the runs added for the analysis of the Fermi level (methods run: r²SCAN) used 15 vCPU-minutes.", "A calculation may also rest on runs that weren't added for it."]}}